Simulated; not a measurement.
{"formula": "Ba7Al4Sb9", "space_group": "Pmmn", "property": "orbital make-up of the electronic states", "method": {"name": "r²SCAN+rVV10, with Löwdin's projections of the states", "program": "our DFT code", "known_error": "In our tests on 61 crystals, our DFT code and VASP agreed within 0.05 eV on a centre and 1 point on a share nine times in ten, but another choice of orbitals often changes a share by 10 to 60% of itself, and typically moves a centre by 0.1 eV, or by 0.3 for an early metal's d and 0.7 for a metal's p."}, "notes": ["Our DFT code projects the states on free atoms' orbitals, made orthogonal by Löwdin's method, and our own script averages over energy, so counts and shares are approximate.", "A shell's centre is the mean energy of the middle 80% of its filled states, over all its element's atoms, and its marks are the means around their 10% and 90% points. Its count includes its share of the bonds, so a formally empty shell has one too.", "Energies are from the Fermi level, and states are counted down to −17 eV. A shell may have gaps between its marks, so its centre is a mean and needn't be a level. Weight in a distant band can pull a mark far out, and the centre too.", "Densities of states are of both spins, and are converged to about 5%, except beside narrow peaks and in dips. Those at the Fermi level are averaged over about 0.1 eV, so beside a steep edge they take in its tail.", "The rest of the states lies in shells that aren't named, such as most elements' outer s, or in no orbital, as between the atoms. Most metals' empty p shells aren't projected on, so their neighbours' counts and shares take in part of that weight.", "The empty d shell of Ba is projected on for the shares, and not for the counts.", "The d shell of Ba is wide enough to take in part of the neighbours' states, so its weight at the Fermi level can be too high.", "These states are calculated without spin–orbit coupling, which would split Ba 5p and Sb 5p."], "structure": {"origin_choice": 2, "cell": {"a": 10.854, "b": 18.137, "c": 7.178}, "sites": [["Ba", "2a", 0.25, 0.25, 0.0885], ["Ba", "4e", 0.25, 0.5366, 0.0441], ["Ba", "8g", 0.0233, 0.6257, 0.5475], ["Al", "4e", 0.25, 0.123, 0.7412], ["Al", "4f", 0.5728, 0.25, 0.9409], ["Sb", "2a", 0.25, 0.25, 0.5494], ["Sb", "2b", 0.25, 0.75, 0.3298], ["Sb", "2b", 0.25, 0.75, 0.7894], ["Sb", "4e", 0.25, 0.0085, 0.5193], ["Sb", "8g", 0.0411, 0.1187, 0.9531]], "relaxed_in": "r²SCAN+rVV10", "starting_structure": "a calculated one from the Materials Project"}, "values": {"filled_shells": {"Ba 5p": {"electrons_per_atom": 6.0, "centre_eV": -13.95, "lower_mark_eV": -14.1, "upper_mark_eV": -13.5}, "Al 3p": {"electrons_per_atom": 2.1, "centre_eV": null, "lower_mark_eV": null, "upper_mark_eV": -1.6}, "Sb 5s": {"electrons_per_atom": 1.6, "centre_eV": -8.96, "lower_mark_eV": -10.1, "upper_mark_eV": -5.5}, "Sb 5p": {"electrons_per_atom": 4.3, "centre_eV": -2.02, "lower_mark_eV": -4.5, "upper_mark_eV": -0.8}}, "states_at_the_fermi_level_per_eV_per_atom": 0.026, "mean_states_per_eV_per_atom_in_ranges_from_the_fermi_level": {"−1.5 to 0 eV": 0.59, "−0.3 to 0 eV": 0.03, "0 to 0.3 eV": 0.034, "0 to 1.5 eV": 0.27}, "shares_at_the_fermi_level_percent": {"Sb 5p": 69, "Al 3p": 11, "Sb 5s": 7, "Ba 5d": 7, "the rest": 6}, "states_at_the_fermi_level_per_eV_per_atom_of_its_element": {"Ba 5d": 0.005, "Al 3p": 0.014, "Sb 5s": 0.004, "Sb 5p": 0.04}}, "ground_state": {"method": "r²SCAN+rVV10", "program": "our DFT code", "energy_above_hull_meV_per_atom": 0, "magnetic_order": "none"}, "notes_on_the_results": {"notes": ["Part of Al 3p lies far down, among the s bands, which pull its lower mark down to −9.8 eV, and can pull its centre too, which comes out at −4.46 eV, so neither is given as a value.", "Within 1.5 eV of the Fermi level the density of states, per eV and atom and averaged over about 0.1 eV, is highest (1.10) at −1.15 eV. It stays above half of that from −2.68 to −0.63 eV, which reaches beyond those 1.5 eV. Within 1.5 eV of the Fermi level it is lowest (0.026) at the Fermi level."]}, "run_times": {"this_property": ["Our DFT code, r²SCAN+rVV10 single point with density of states, 2 runs (40 atoms, 60 k-points, 216-point k-mesh for the density of states): 6.8 to 9.0 min each on 16 vCPUs (AMD EPYC).", "Of these, the runs added for the analysis of the shells (methods run: r²SCAN+rVV10) used 2.4 vCPU-hours.", "Of these, the runs added for the analysis of the Fermi level (methods run: r²SCAN+rVV10) used 1.8 vCPU-hours.", "A calculation may also rest on runs that weren't added for it."]}}